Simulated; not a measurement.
{"formula": "V6IrAu", "space_group": "Pm-3", "property": "relaxed structure and formation energy", "method": {"name": "r²SCAN", "program": "our DFT code", "known_error": "On magnetic metals in our tests, it missed measured formation enthalpies by 0.08 eV per atom and volumes by 2% on average. Its competing phases and elements may have used any of our builds. Put on one zero, their energies agreed within 0.13 meV per atom in nine of ten, but about one magnetic run in fifty ended in another state."}, "notes": ["A learned potential took the relaxation's first steps, and DFT finished it. No distortion of lower symmetry was looked for, except any that an order of spins or orbitals brings, so the crystal may be unstable against one.", "The values with spin–orbit coupling rest on a further run, with no atom moved and the spins started along c. All the others leave it out. In our tests on six compounds, our DFT code and VASP differed by 0.01 eV per atom on average in the coupling's effect on the formation energy.", "The hull is built from a list of measured and predicted phases of these elements, in the same method. Most of those were relaxed by a learned potential and then loosely by DFT, which in a few left the potential's cell as it was.", "In our tests the cohesive energies of 22 transition metals missed by 0.4 eV per atom on average, and a compound carries its elements' errors in proportion.", "The states at the Fermi level are averaged over about 0.1 eV.", "The formation energy is relative to bcc V, fcc Ir and fcc Au.", "Our list of phases has no other structure of this formula, so none was compared."], "caution": "Some of these results are doubtful; see the notes after them.", "values": {"formation_energy_eV_per_atom": -0.314, "energy_above_hull_meV_per_atom": 28, "cohesive_energy_eV_per_atom": 5.14, "band_gap_eV": 0.0, "states_at_fermi_level_per_eV_per_atom": 1.07, "unenhanced_sommerfeld_coefficient_mJ_per_K2_per_mol_of_atoms": 2.53, "density_g_per_cm3": 10.42, "volume_Å3_per_atom": 13.85, "magnetic_order": "antiferromagnetic", "kind_of_order_is_decided_in_this_method": false, "net_moment_μB_per_formula_unit": 0.0, "formation_energy_with_spin_orbit_eV_per_atom": -0.339, "band_gap_with_spin_orbit_eV": 0.0, "states_at_fermi_level_with_spin_orbit_per_eV_per_atom": 1.08, "dimensions_of_bonding": 3, "is_polar": false, "nearest_neighbours_Å": {"V–V": 2.34, "V–Ir": 2.67, "V–Au": 2.7}, "neighbours": {"V": "10 V (1 at 2.34, 1 at 2.46 and 8 at 2.94 Å), 2 Ir at 2.67 Å and 2 Au at 2.70 Å", "Ir": "12 V at 2.67 Å [distorted icosahedron]", "Au": "12 V at 2.70 Å [icosahedron]"}, "lowest_mixture_of_other_formulas": [{"formula": "V3Au", "space_group": "Pm-3n", "share_of_atoms": 0.5, "formation_energy_eV_per_atom": -0.121, "structure_is_from": "the Materials Project"}, {"formula": "V3Ir", "space_group": "Pm-3n", "share_of_atoms": 0.5, "formation_energy_eV_per_atom": -0.563, "structure_is_from": "the Materials Project"}], "energy_above_that_mixture_meV_per_atom": 28}, "structure": {"cell": {"a": 4.803}, "sites": [["V", "6f", 0.2436, 0, 0.5], ["Ir", "1a", 0, 0, 0], ["Au", "1b", 0.5, 0.5, 0.5]], "relaxed_in": "r²SCAN", "before_relaxation": {"source": "a calculated one, made by putting other elements into a structure from the Materials Project or the Crystallography Open Database and relaxing it with the learned potential PET-OMat", "space_group": "Pm-3", "cell": {"a": 4.825}, "sites": [["V", "6f", 0.244, 0, 0.5], ["Ir", "1a", 0, 0, 0], ["Au", "1b", 0.5, 0.5, 0.5]]}}, "notes_on_the_results": {"notes": ["The magnetic order is undecided, since the lowest states are too close to rank with confidence. DFT often gives a metal weak moments that the real one lacks, so this one's may not be real."]}, "run_times": {"relaxation_and_ground_state": ["Our DFT code, r²SCAN single point, 9 runs (8 atoms): from 6 s (5×5×5 k-mesh, spin-polarised) to 25 s (432 k-points, spin-polarised, light settings) on 4 vCPUs (AMD EPYC), summing to 2.0 min.", "Our DFT code, r²SCAN single point, 5 runs (spin-polarised): from 11 s (16 atoms, 6×6×6 k-mesh, light settings) to 40 s (16 atoms, 216 k-points, light settings) on 16 vCPUs, summing to 1.7 min.", "Our DFT code, r²SCAN relaxation, 5 runs (8 atoms, 432 k-points, spin-polarised): from 9 s (4 steps) to 25 s (7 steps) on 16 vCPUs, summing to 65 s.", "Our DFT code, r²SCAN single point with band energies (8 atoms, 864 k-points, bands at 342 k-points, spin-polarised): 53 s on 16 vCPUs (Intel Xeon).", "Our DFT code, r²SCAN single point with density of states (8 atoms, 6×6×6 k-mesh, 12×12×12 k-mesh for the density of states, spin-polarised): 10 s on 16 vCPUs (AMD EPYC).", "Our DFT code, r²SCAN+SOC single point with density of states (8 atoms, 6×6×6 k-mesh, 12×12×12 k-mesh for the density of states): 2.9 min on 16 vCPUs (AMD EPYC).", "Together these used 1.9 vCPU-hours."]}}